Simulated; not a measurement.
{"formula": "La2MgTiO6", "space_group": "P2_1/c", "property": "relaxed structure and ground state", "method": {"name": "r²SCAN+D4", "program": "dft", "in_general": "The crystal is relaxed with density functional theory in a plane-wave PAW code, using r²SCAN+D4, with spin. That is r²SCAN, a meta-GGA functional, with the D4 correction for dispersion forces. DFT starts from a learned potential's guess (PET-MAD or PET-OMat) where that lies near the starting structure, and from the starting structure too where the guess goes far. A few collinear magnetic orders are tried wherever a moment survives, and the relaxation keeps the starting symmetry unless such an order lowers it. All this is at 0 K, for perfectly ordered crystals, without zero-point energy, spin–orbit coupling or a Hubbard U. D4 adds an attraction between pairs of atoms, whose strength goes by their elements, their numbers of neighbours and their estimated charges, and a term for triples. For many elements the pairs' strength can change abruptly with the number of neighbours, which put steps of up to 40 meV per atom in the energies of their measured crystals as we scaled the cells. Such steps turned up with Be, Na, Mg, K, Ca, Cr, Mn, Fe, Co, Ni, Rb, Sr, Tc, Ru, Pd, In, Sn, Cs, Ba, Eu, Re, Os, Tl and Pb, though seldom with some of them. Smaller ones, of up to about 7 meV per atom, also turned up with some of the other elements, most often Mo and W."}, "notes": ["The dispersion term of r²SCAN+D4 can change abruptly with an atom's number of neighbours. As we scaled measured crystals' cells, this put steps of up to 29 meV per atom in the energies of some with Mg. We didn't check this crystal or its elements' references for such a step. One could make its cell and energy wrong."], "values": {"volume_Å3_per_atom": 12.12, "density_g_per_cm3": 6.11, "formation_energy_eV_per_atom": -3.628, "band_gap_eV": 3.7, "least_direct_gap_eV": 3.7, "magnetic_order": "none"}, "structure": {"cell": {"a": 5.547, "b": 5.572, "c": 9.601, "beta": 125.21}, "sites": [["La", "4e", 0.2561, 0.0316, 0.7495], ["Mg", "2a", 0, 0, 0], ["Ti", "2d", 0.5, 0, 0.5], ["O", "4e", 0.1796, 0.0167, 0.2568], ["O", "4e", 0.2635, 0.7091, 0.0403], ["O", "4e", 0.3333, 0.2213, 0.0418]], "relaxed_in": "r²SCAN+D4", "starting_structure": "a measured one from the Crystallography Open Database", "before_relaxation": {"space_group": "P2_1/c", "cell": {"a": 5.547, "b": 5.562, "c": 9.603, "beta": 125.24}, "sites": [["La", "4e", 0.2562, 0.0296, 0.7504], ["Mg", "2a", 0, 0, 0], ["Ti", "2d", 0.5, 0, 0.5], ["O", "4e", 0.1819, 0.0136, 0.2556], ["O", "4e", 0.2623, 0.7013, 0.0328], ["O", "4e", 0.3345, 0.2379, 0.0552]]}}, "measured": ["Measured at an unlisted temperature: a = 5.547 Å, b = 5.562 Å, c = 9.603 Å and β = 125.24° (Lee et al., Journal of Materials Science. Letters 19, 131, 2000; COD 1521493). The relaxed volume is 0.2% larger. In the measured cell, the relaxed fractional coordinates put every atom within 0.16 Å of its measured place."], "notes_on_the_results": {"notes": ["Relaxed La₂MgTiO₆: space group P2_1/c, 20 atoms in the primitive cell, 12.12 Å³ per atom, 6.11 g/cm³", "Neighbours: La has 10 O at 2.40 to 3.18 Å [2 more O at 3.30 to 3.31 Å]. Mg has 6 O at 2.06 Å [MgO₆ octahedron]. Ti has 6 O (2 at 1.95 and 4 at 1.96 Å) [TiO₆ octahedron]. O1 has 1 Ti at 1.96 Å, 1 Mg at 2.06 Å and 4 La (2 at 2.40 to 2.56 and 2 at 3.09 to 3.18 Å). O2 has 1 Ti at 1.95 Å, 1 Mg at 2.06 Å and 3 La (1 at 2.44, 1 at 2.66 and 1 at 2.79 Å). O3 has 1 Ti at 1.96 Å, 1 Mg at 2.06 Å and 3 La (1 at 2.43, 1 at 2.65 and 1 at 2.79 Å). The shortest La–Mg distance is 3.26 Å, La–Ti 3.27 Å, La–La 3.88 Å and Mg–Ti 3.92 Å.", "Formation energy: −3.628 eV per atom, from double hcp La (space group P6_3/mmc), hcp Mg (space group P6_3/mmc), ω-Ti (space group P6/mmm; r²SCAN+D4 puts this form 18 meV per atom lower than hcp Ti) and O₂ molecules.", "Magnetism: no moments survive from a start with parallel spins.", "Band gap (r²SCAN+D4): 3.70 eV, direct, at Γ."]}, "run_times": {"this_calculation": ["r²SCAN+D4 single point (20 atoms, 36 k-points, spin-polarised): 67 s on 4 vCPUs (Intel Xeon).", "r²SCAN+D4 single point (20 atoms, 150 k-points): 7 s on 16 vCPUs (AMD EPYC).", "r²SCAN+D4 relaxation (20 atoms, 36 k-points, 6 steps): 18 s on 16 vCPUs (AMD EPYC).", "r²SCAN+D4 single point with band energies (20 atoms, 36 k-points, bands at 91 k-points): 7 s on 16 vCPUs (AMD EPYC).", "r²SCAN+D4 single point with band energies (20 atoms, 36 k-points, bands at 5 k-points): 9 s on 4 vCPUs (AMD EPYC).", "Together these used 14 vCPU-minutes."]}}